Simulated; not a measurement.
{"formula": "FeTiRuO6", "space_group": "P-31c", "property": "electric field gradients and quadrupole couplings", "method": {"name": "r²SCAN+U (U = 2.5 eV on Fe and 1.4 eV on Ti)", "program": "dft", "known_error": "In our tests on 74 crystals, none a known magnet or with a U, 83 quadrupole couplings lay typically 10% from the measured ones, but small ones can be far off, and in four salts with nearly degenerate d orbitals Fe's Mössbauer splittings were mostly 1.6 to 3 times too large."}, "notes": ["The gradients are for atoms at rest. Vzz is the tensor's principal value of largest size. A coupling is the size of eQVzz/h, for the isotope's tabulated quadrupole moment Q (Stone, IAEA, INDC(NDS)-0833, 2021).", "The gradients are those of the magnetic state, whose order, uneven filling of the orbitals or slight distortion can give a site a gradient or an asymmetry that the structure's symmetry forbids. Where it makes a site's atoms differ, the largest is given. An NQR line leaves out the hyperfine field of that order, which would split it.", "The remaining notes are on the crystal's structure and ground state.", "r²SCAN+U can choose the wrong magnetic order, or give one to a crystal that really has none."], "caution": "The crystal's structure or ground state is in some doubt; see the notes after the results.", "values": {"sites": {"Fe": {"Vzz_1e21_V_per_m2": -0.169, "asymmetry": 0.0}, "Ti": {"Vzz_1e21_V_per_m2": 0.71, "asymmetry": 0.0, "Vzz_axis": "along c", "isotope": "49Ti", "quadrupole_coupling_size_MHz": 4.24, "highest_NQR_line_MHz": 0.908}, "Ru": {"Vzz_1e21_V_per_m2": 0.45, "asymmetry": 0.0, "isotope": "101Ru", "quadrupole_coupling_size_MHz": 5.06, "highest_NQR_line_MHz": 1.52}, "O": {"Vzz_1e21_V_per_m2": 6.44, "asymmetry": 0.74, "isotope": "17O", "quadrupole_coupling_size_MHz": 3.99, "highest_NQR_line_MHz": 1.1}}}, "structure": {"cell": {"a": 4.961, "c": 8.775}, "sites": [["Fe", "2b", 0, 0, 0], ["Ti", "2c", "1/3", "2/3", 0.25], ["Ru", "2d", "2/3", "1/3", 0.25], ["O", "12i", -0.0012, 0.3397, 0.1294]], "relaxed_in": "r²SCAN+U (U = 2.5 eV on Fe and 1.4 eV on Ti)", "starting_structure": "a calculated one from the Alexandria database"}, "ground_state": {"method": "r²SCAN+U", "program": "dft", "energy_above_hull_meV_per_atom": 46, "magnetic_order": "ferrimagnetic"}, "notes_on_the_results": {"notes": ["The remaining notes are on the crystal's structure and ground state.", "The crystal has moments on Ru, which has no U, and in our tests on such compounds the gap in r²SCAN+U was typically a third of HSE06's.", "The ground state leaves out spin–orbit coupling, which is strong on Ru, and can change or remove the moments, and with them the order and any gap."]}, "run_times": {"this_property": ["r²SCAN+U single point with electric field gradients (18 atoms, 320 k-points, spin-polarised): 22 s on 16 vCPUs (AMD EPYC)."]}}